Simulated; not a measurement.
{"formula": "C9H19BN4O5", "space_group": "Cc", "property": "band gap", "method": {"name": "HSE06, without phonons or spin–orbit coupling, but for the values that name the coupling", "program": "dft", "known_error": "In our tests on crystals of molecules or rare-gas atoms, HSE06's gap was 2 to 4.6 eV narrower than our G₀W₀'s and 3.8 narrower than one measured band gap, though 0.3 above one edge of absorption."}, "notes": ["HSE06's band edges were sought on its k-mesh, at points where the ground state's bands lie at or near their edges, and where its own levels pointed to a narrower gap. So a place that symmetry doesn't fix is usually taken from those bands, and is only rough.", "Coordinates of k are in the reciprocal axes of the conventional cell."], "values": {"band_gap_eV": 5.8, "gap_type": "indirect", "valence_top_at": "zone-boundary point k = (0, 1, 0)", "conduction_bottom_at": "near k = (0.08, 0, −0.33)", "least_direct_gap_eV": 5.83, "least_direct_gap_at": "near k = (0.08, 0, −0.33)", "band_gap_with_spin_orbit_eV": 5.8}, "structure": {"cell": {"a": 8.326, "b": 14.86, "c": 9.477, "beta": 97.36}, "sites": [["C", "4a", 0, 0.0568, 0], ["C", "4a", 0.0441, 0.3482, 0.5963], ["C", "4a", 0.0574, 0.3756, 0.4434], ["C", "4a", 0.2082, 0.2164, 0.5699], ["C", "4a", 0.2223, 0.2436, 0.4169], ["C", "4a", 0.2428, 0.1594, 0.3309], ["C", "4a", 0.3361, 0.3562, 0.6534], ["C", "4a", 0.3514, 0.3843, 0.5011], ["C", "4a", 0.4064, 0.0729, 0.8851], ["H", "4a", 0.0119, 0.0362, 0.8918], ["H", "4a", 0.0346, 0.4078, 0.662], ["H", "4a", 0.0647, 0.2417, 0.9344], ["H", "4a", 0.1071, 0.0951, 0.0417], ["H", "4a", 0.1009, 0.1748, 0.5742], ["H", "4a", 0.1503, 0.1101, 0.3485], ["H", "4a", 0.2063, 0.3123, 0.9757], ["H", "4a", 0.1818, 0.2792, 0.7672], ["H", "4a", 0.2164, 0.4598, 0.0347], ["H", "4a", 0.2326, 0.1759, 0.2185], ["H", "4a", 0.3181, 0.1814, 0.6156], ["H", "4a", 0.3025, 0.1178, 0.88], ["H", "4a", 0.3222, 0.4153, 0.7194], ["H", "4a", 0.3621, 0.1307, 0.3648], ["H", "4a", 0.3896, 0.0166, 0.9558], ["H", "4a", 0.4178, 0.0467, 0.7797], ["H", "4a", 0.4411, 0.3166, 0.6965], ["H", "4a", 0.4398, 0.1958, 0.0991], ["H", "4a", 0.489, 0.5027, 0.5654], ["B", "4a", 0.2336, 0.378, 0.2132], ["O", "4a", 0.0885, 0.3197, 0.2163], ["O", "4a", 0.177, 0.2572, 0.9181], ["O", "4a", 0.2164, 0.46, 0.3001], ["O", "4a", 0.2518, 0.3996, 0.0708], ["O", "4a", 0.3804, 0.327, 0.273], ["N", "4a", 0.0733, 0.2927, 0.3602], ["N", "4a", 0.1912, 0.2982, 0.656], ["N", "4a", 0.2024, 0.4346, 0.4448], ["N", "4a", 0.3682, 0.3014, 0.4175]], "relaxed_in": "r²SCAN+rVV10", "starting_structure": "a measured one from the Crystallography Open Database"}, "ground_state": {"method": "r²SCAN+rVV10", "program": "dft", "energy_above_hull_meV_per_atom": 266, "band_gap_eV": 4.57, "magnetic_order": "none"}, "notes_on_the_results": {"notes": ["Spin–orbit coupling doesn't change the gap in r²SCAN on this structure, and so is taken not to change HSE06's."]}, "run_times": {"this_property": ["HSE06 single point with band energies (76 atoms, 12 k-points, bands at 4 k-points): 54 s on 16 vCPUs (Intel Xeon).", "r²SCAN single point, 2 runs (76 atoms): 29 s (3×3×3 k-mesh) and 67 s (81 k-points) on 16 vCPUs (Intel Xeon).", "r²SCAN single point with band energies, 3 runs (76 atoms, 3×3×3 k-mesh): from 28 s (bands at 22 k-points) to 52 s (bands at 15 k-points) on 16 vCPUs (Intel Xeon), summing to 2.1 min.", "r²SCAN+SOC single point with band energies (76 atoms, 3×3×3 k-mesh, with a search for the band edges over many further k-points): 3.8 min on 16 vCPUs (Intel Xeon).", "Together these used 2.3 vCPU-hours.", "Of these, the runs added for a study of the band edges with spin–orbit coupling (methods run: r²SCAN, r²SCAN+SOC) used 2.0 vCPU-hours.", "A calculation may also rest on runs that weren't added for it."]}}